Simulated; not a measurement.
{"title": "Ge dissolved in Al₃Sc", "series": ["Ge in intermetallic compounds, on a host atom's site", "Guests in Al₃Sc, on the Al site", "Guests in Al₃Sc, on the Sc site"], "method": "Plane-wave PAW DFT in our DFT code, in a neutral periodic cell of the ideal crystal, of fixed size, at 0 K, with no zero-point energy or spin–orbit coupling. The learned potential PET-OMat-S 1.0 proposed starting structures, and gives none of the values. r²SCAN relaxed them with quicker settings: a 2×2×2 k-mesh, a smearing of 0.2 eV, coarser grids, larger cores for a host's late metals, and plane waves that fade out around 390 eV. r²SCAN's energies are single points at those structures, on a 6×6×6 mesh (interpolated from a coarser one) with that cutoff at 390 eV and a search for lower electronic and magnetic states, and are extrapolated from a smearing of 0.1 eV to none. PBEsol, RPBE and optB86b-vdW gave single points on the coarse mesh, with spin only where r²SCAN has moments and with those structures stretched to each one's own lattice, and take r²SCAN's correction for the mesh.", "definitions": "A solution energy is that of putting one guest atom in the crystal, and is positive where that costs energy. The guest comes from diamond-cubic Ge. A removed host atom goes to a reservoir at either of two limits. Each is where the host meets that pure element (face-centred cubic Al; hexagonal close-packed Sc) or, if that comes first, where the other element's vacancies cost nothing. Each method has its own limits, which are named as in r²SCAN. These are outer bounds, which ignore antisites, the host's other compounds and any that the guest would form. A relaxation volume is by how much the defect would swell a free crystal, from the cell's pressure. The strain energy is roughly what that swelling would take off the solution energy, and hasn't been taken off. A route's highest saddle includes the making of any vacancy, and so is its activation energy in equilibrium, along its easiest direction. Routes and sites that aren't listed aren't compared, and may be lower.", "known_errors": "These solution energies haven't been checked against measurements. In compounds, activation energies were on average 51% off the measured ones, and 9 of 10 were too high. That misses our mark for the values. In tests, a final mesh 1.6 times as dense moved 9 solution energies by 0.03 eV on average (0.9% of their size, and 0.06 eV at most). Cells of twice the size moved 15 solution energies by 0.05 eV on average (1.4% of their size, and 0.19 eV at most). VASP in our DFT code's place moved 9 solution energies by 0.01 eV on average (0.3% of their size, and 0.03 eV at most).", "host": {"name": "Al₃Sc", "structure": "Cu₃Au type", "space_group": "Pm-3m (221)", "r²SCAN lattice constants, Å": [4.087, 4.087, 4.087], "r²SCAN bulk modulus, GPa": 94, "supercell": "108 sites, at least 12.26 Å from their images", "formation energy, eV per atom": {"r²SCAN": -0.49, "PBEsol": -0.47, "RPBE": -0.44, "optB86b-vdW": -0.48}, "r²SCAN mean Bader charges, e": {"Al": -0.42, "Sc": 1.25}, "r²SCAN chemical potentials, in eV from the pure elements'": {"Al-rich": {"Al": 0.0, "Sc": -1.97}, "Sc-rich": {"Al": -0.66, "Sc": 0.0}}}, "sites": {"on the Al site": {"solution energy, eV": {"against pure Al": {"r²SCAN": 0.33, "PBEsol": 0.12, "RPBE": 0.29, "optB86b-vdW": 0.22}, "Al-rich": {"r²SCAN": 0.33, "PBEsol": 0.12, "RPBE": 0.29, "optB86b-vdW": 0.22}, "Sc-rich": {"r²SCAN": -0.32, "PBEsol": -0.51, "RPBE": -0.29, "optB86b-vdW": -0.42}}, "agreement": "r²SCAN, PBEsol, RPBE and optB86b-vdW put its value against pure Al from 0.12 to 0.33 eV, a spread of 64% of r²SCAN's value.", "in r²SCAN": {"guest's nearest atoms' distances, Å": {"Sc": [2.84, 2.84, 2.84, 2.84], "Al": [2.93, 2.93, 2.93, 2.93, 2.93, 2.93, 2.93, 2.93]}, "guest's Bader charge, e": -1.44, "guest's Bader volume, Å³": 24.3, "guest's moment, μB": 0.0, "relaxation volume, Å³": -0.9, "those distances in the perfect crystal, Å": {"Al": [2.89, 2.89, 2.89, 2.89, 2.89, 2.89, 2.89, 2.89], "Sc": [2.89, 2.89, 2.89, 2.89]}, "guest's distance from the site, Å": 0.0, "largest move of a host atom, Å": 0.05, "strain energy of the fixed cell, eV": 0.0, "atoms around the guest (x y z from it, Å)": "Sc -2.01 2.01 0.00; Sc -2.01 -2.01 0.00; Sc 2.01 -2.01 0.00; Sc 2.01 2.01 0.00; Al -2.07 0.00 2.08; Al 0.00 -2.07 2.08; Al 0.00 2.07 2.08; Al 2.07 0.00 2.08; Al -2.07 0.00 -2.08; Al 0.00 2.07 -2.08; Al 0.00 -2.07 -2.08; Al 2.07 0.00 -2.08"}}, "on the Sc site": {"solution energy, eV": {"against pure Sc": {"r²SCAN": 3.53, "PBEsol": 3.09, "RPBE": 2.96, "optB86b-vdW": 3.15}, "Al-rich": {"r²SCAN": 1.56, "PBEsol": 1.19, "RPBE": 1.21, "optB86b-vdW": 1.23}, "Sc-rich": {"r²SCAN": 3.53, "PBEsol": 3.09, "RPBE": 2.96, "optB86b-vdW": 3.15}}, "agreement": "r²SCAN, PBEsol, RPBE and optB86b-vdW put its value against pure Sc from 2.96 to 3.53 eV, a spread of 16% of r²SCAN's value.", "in r²SCAN": {"guest's nearest atoms' distances, Å": {"Al": [2.84, 2.84, 2.84, 2.84, 2.85, 2.85, 2.85, 2.85, 2.86, 2.86, 2.86, 2.86]}, "guest's Bader charge, e": -0.88, "guest's Bader volume, Å³": 20.9, "guest's moment, μB": 0.0, "relaxation volume, Å³": 1.7, "those distances in the perfect crystal, Å": {"Al": [2.89, 2.89, 2.89, 2.89, 2.89, 2.89, 2.89, 2.89, 2.89, 2.89, 2.89, 2.89]}, "guest's distance from the site, Å": 0.02, "largest move of a host atom, Å": 0.05, "strain energy of the fixed cell, eV": 0.0, "atoms around the guest (x y z from it, Å)": "Al -2.01 0.00 2.00; Al 0.00 -2.02 2.00; Al 0.00 2.02 2.00; Al 2.02 0.00 2.00; Al -2.01 2.01 -0.02; Al -2.01 -2.01 -0.02; Al 2.01 2.01 -0.02; Al 2.02 -2.01 -0.02; Al -2.01 0.00 -2.03; Al 0.00 -2.01 -2.03; Al 0.00 2.01 -2.03; Al 2.01 0.00 -2.03"}}}, "compared": {"Al-rich": {"lowest of these sites": {"r²SCAN": "Al site", "PBEsol": "Al site", "RPBE": "Al site", "optB86b-vdW": "Al site"}, "each route's highest saddle over the guest on its lowest site, eV": {"by Al vacancies": {"r²SCAN": 2.45, "PBEsol": 2.47, "RPBE": 2.15, "optB86b-vdW": 2.29}}}, "Sc-rich": {"lowest of these sites": {"r²SCAN": "Al site", "PBEsol": "Al site", "RPBE": "Al site", "optB86b-vdW": "Al site"}, "each route's highest saddle over the guest on its lowest site, eV": {"by Al vacancies": {"r²SCAN": 1.79, "PBEsol": 1.84, "RPBE": 1.57, "optB86b-vdW": 1.65}}}}, "run_times": ["r²SCAN relaxation of the perfect supercell, in our DFT code (108 atoms): 33 s on 16 vCPUs (AMD EPYC).", "r²SCAN single points at the full cutoff, on the fine mesh with a search for lower electronic states, and on the coarse mesh, in our DFT code, 3 runs (108 atoms): 281 to 560 s each on 16 vCPUs (AMD EPYC, Intel Xeon 6975P-C).", "single points in PBEsol, RPBE, optB86b-vdW, in our DFT code, 3 runs (108 atoms): 71 to 103 s each on 8 vCPUs (AMD EPYC, Intel Xeon).", "relaxations of a reference crystal or molecule in each functional, in our DFT code, 8 runs (1 to 8 atoms): 5 to 22 s each on 8 vCPUs (AMD EPYC, Intel Xeon).", "a search for single sites' forms with the learned potential PET-OMat-S 1.0, which only proposes structures, 2 runs (108 atoms): 48 to 71 s each on 4 vCPUs (AMD EPYC).", "r²SCAN relaxations of one site, in our DFT code, 2 runs (108 atoms): 29 to 63 s each on 8 vCPUs (AMD EPYC)."]}